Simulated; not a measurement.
{"material": "amorphous SiO₂/largely crystalline HfO₂ with an oxide layer of 75% Th and 25% Ba", "family": "dipole layers between amorphous silica and largely crystalline hafnia", "design": {"dopant": "Th", "codopant": "Ba", "share": 25}, "added_cations_1e14_per_cm2": {"Ba": 1.81, "Th": 5.44}, "method": "Learned potentials made this structure. NEP89 quenched the two films, and PET-MAD relaxed them, and then, with every mass set to 25 u, melted the middle of the stack at 5000 K, held it at 3200 K for 4.5 ps, cooled it to 1400 K in 9 ps and then to 100 K, and relaxed it. r²SCAN at 500 eV (PAW, Γ point, dipole correction) then relaxed it for up to 12 steps, towards 0.12 eV/Å. Atoms tagged 0 stayed where the potentials put them, and those tagged 2 moved as one body. The undoped stacks' and crystalline oxides' values were calculated beforehand in the DFT code, with the same PAW files. A threshold shift is the vacuum step of a blank, which is the same stack with a layer of HfO₂, less this stack's.", "check_against_measurements": "This method missed its check: for six elements, differences between mean shifts were 0.32 V off, where 0.25 was allowed and predicting no change gives 0.44. That supports a large change's direction, and not its size. The other quantities are unchecked. No measured shift was compared for Ba. No measured shift was compared for Th.", "limits": "There is no silicon channel, gate metal or fixed charge, and the layer was put at the interface by hand. The potentials have no explicit long-range electrostatics. PET-MAD's energies favour large dipoles more than r²SCAN's do, so it probably exaggerates differences between layers. The slab's free faces can set its gap. The melt's height is fixed by an assumed volume for each oxide, which the added thickness mostly repeats.", "note": "This is one small glass. Its step scatters from glass to glass by 0.6 to 1.2 V, depending on the layer, so only the mean of many is a prediction. A state's shares are as the DFT code divides it among the atoms, and another division would give other shares.", "zero_of_the_shifts": "The blank only adds HfO₂ to HfO₂, which should shift nothing, yet its vacuum step lies 0.26 ± 0.05 V from that of the stack with no layer, for an unknown cause. So the zero of these shifts is unsure by about that much, and those from the blank were mostly more negative than the measured ones.", "threshold_shift_of_all_cells_V": {"mean": -0.793, "standard_error": 0.072, "cells": 128, "mean_from_the_stack_with_no_layer": -0.529}, "r2SCAN": {"vacuum_step_hafnia_less_silica_eV": -1.621, "slab_gap_eV": 3.96, "highest_filled_state_shares": {"O": 0.93, "Si": 0.03, "Hf": 0.0, "Th": 0.01, "Ba": 0.03}, "lowest_empty_state_shares": {"O": 0.41, "Si": 0.0, "Hf": 0.58, "Th": 0.01, "Ba": 0.0}, "threshold_shift_V": 0.391, "largest_force_left_eV_per_angstrom": 0.109, "dopants": {"Ba": {"effective_coordination_number": 4.35, "oxygen_bond_angstrom": 2.591, "share_of_its_oxygens_on_Si": 0.44, "share_of_its_oxygens_on_Hf": 0.56}, "Th": {"effective_coordination_number": 5.86, "oxygen_bond_angstrom": 2.347, "share_of_its_oxygens_on_Si": 0.36, "share_of_its_oxygens_on_Hf": 0.57}}, "Si_O_Si_bridges": 44, "oxygens_on_one_Si": 9, "O_O_bonds": 0}, "structure_from_the_learned_potentials": {"cell_angstrom": [10.5, 10.5, 30.0], "elements": "O Si O O Si Si O O O O O Si O Si O Si O O Si O O O O Si Si O Si O Si O Si O O O Si Si O O Si O O O Si O Si O Si Si Si O O O Si Si O O O Si O O O O O O O Si O O O O O O O O O Hf Hf O O O O O O O O Hf O O O O O O O Hf O O O O O O Hf Hf O O O O Hf O Hf Hf O O O Hf Hf O O O O Hf O O O Hf O Hf O O O Hf Hf Hf O Hf O Hf O Hf Hf Hf Hf O O Hf Th O O Ba O O O Th O O Ba Th O Th O O O Th O O Th O", "tags": "1000001100100110001011011011110010101011100100010011000011100010000010102122111222221221122212122111122111111221111212211121222222222211112211111111111111111111111111", "positions_angstrom": [[8.187, 9.49, 9.864], [5.124, 1.172, 6.492], [5.323, 3.706, 8.83], [8.865, 1.651, 6.195], [7.66, 2.62, 6.714], [10.136, 1.412, 7.166], [10.22, 4.115, 13.502], [1.568, 9.487, 10.442], [8.237, 4.099, 6.462], [4.528, 6.225, 8.836], [9.801, 9.158, 11.787], [8.641, 9.618, 8.322], [7.549, 8.554, 5.471], [4.705, 0.015, 12.047], [2.848, 3.919, 12.624], [0.167, 6.698, 8.856], [8.772, 8.165, 7.62], [3.753, 8.69, 9.298], [2.895, 9.988, 9.677], [9.89, 0.076, 8.044], [9.546, 3.437, 10.796], [7.698, 1.556, 16.734], [0.75, 8.021, 8.06], [9.549, 7.482, 11.811], [0.442, 10.203, 11.383], [2.434, 0.303, 8.356], [7.101, 8.823, 10.846], [8.161, 6.144, 14.668], [2.154, 4.094, 11.136], [3.367, 4.554, 10.25], [5.025, 7.752, 8.881], [9.002, 6.321, 5.652], [6.276, 1.919, 10.557], [10.246, 2.674, 8.194], [9.972, 4.537, 11.948], [6.013, 2.256, 9.027], [6.324, 3.859, 12.388], [3.163, 4.462, 7.433], [10.486, 2.451, 9.9], [4.42, 6.258, 12.745], [6.161, 9.83, 11.667], [3.552, 1.296, 6.112], [1.809, 5.321, 7.131], [3.809, 0.339, 10.723], [9.44, 5.14, 6.68], [1.423, 5.681, 8.684], [2.34, 0.419, 6.746], [3.442, 5.216, 13.511], [8.935, 7.883, 6.012], [7.305, 10.165, 7.598], [1.192, 10.482, 12.789], [0.921, 5.094, 11.396], [4.047, 4.688, 8.825], [1.264, 8.144, 6.511], [5.156, 1.198, 8.13], [0.493, 4.634, 6.41], [6.172, 7.81, 10.005], [6.456, 2.244, 12.165], [10.312, 0.963, 10.536], [9.471, 5.82, 8.158], [0.996, 1.225, 6.341], [10.416, 8.448, 5.608], [7.824, 7.848, 11.966], [2.024, 6.709, 6.264], [6.22, 2.295, 6.002], [6.49, 9.203, 6.55], [7.465, 2.416, 8.318], [5.609, 8.139, 7.405], [10.163, 7.18, 10.297], [2.268, 9.375, 6.224], [1.529, 2.787, 10.394], [5.518, 10.246, 5.815], [4.266, 5.06, 24.479], [0.482, 3.2, 18.87], [6.751, 10.309, 22.712], [8.226, 3.31, 24.098], [9.415, 6.627, 20.291], [5.984, 3.52, 18.836], [4.848, 10.056, 19.134], [1.501, 3.306, 22.713], [4.268, 8.558, 24.476], [6.748, 3.31, 22.716], [9.473, 3.318, 22.511], [4.269, 1.559, 24.476], [4.56, 7.425, 18.509], [5.636, 5.06, 23.006], [4.226, 10.311, 22.519], [1.101, 2.051, 16.688], [6.154, 5.668, 16.97], [1.501, 6.806, 22.715], [1.826, 1.554, 24.526], [9.521, 1.561, 24.465], [0.028, 1.457, 20.943], [0.387, 5.057, 22.998], [8.919, 4.081, 17.148], [7.08, 8.56, 24.527], [1.826, 5.054, 24.528], [7.771, 6.937, 19.006], [2.279, 10.104, 15.408], [5.315, 1.675, 20.796], [0.656, 9.928, 16.652], [0.39, 8.555, 22.996], [4.222, 6.812, 22.52], [2.82, 5.427, 20.081], [10.156, 8.543, 20.721], [4.279, 1.352, 17.188], [7.421, 4.861, 18.234], [3.976, 9.511, 13.063], [2.538, 1.893, 18.03], [0.391, 1.556, 22.995], [7.081, 1.558, 24.526], [0.055, 6.52, 18.726], [8.542, 2.053, 19.236], [9.501, 10.347, 20.212], [6.428, 8.425, 19.03], [1.826, 8.557, 24.526], [6.342, 9.406, 17.227], [6.75, 6.809, 22.716], [1.503, 10.307, 22.71], [9.66, 3.262, 20.433], [5.288, 5.177, 20.891], [3.319, 3.774, 18.335], [9.519, 5.062, 24.472], [1.341, 5.015, 18.8], [9.521, 8.558, 24.467], [8.227, 6.808, 24.1], [4.221, 3.315, 22.521], [9.474, 6.81, 22.511], [7.079, 5.059, 24.529], [2.972, 3.305, 24.105], [8.227, 10.308, 24.096], [5.638, 1.559, 23.005], [9.477, 10.31, 22.511], [2.973, 10.305, 24.102], [0.234, 5.041, 20.862], [4.401, 3.536, 20.239], [9.927, 0.588, 15.666], [3.933, 7.044, 20.479], [2.973, 6.805, 24.105], [5.639, 8.56, 23.004], [3.609, 10.483, 20.566], [1.645, 5.372, 16.846], [2.84, 1.765, 20.048], [9.546, 2.064, 17.317], [6.413, 1.246, 18.476], [8.329, 4.769, 20.099], [3.676, 7.686, 15.643], [7.812, 10.442, 14.475], [2.808, 8.664, 20.632], [10.485, 7.232, 13.162], [5.597, 8.279, 20.888], [6.702, 5.816, 13.117], [5.114, 1.421, 12.769], [0.456, 8.126, 15.751], [1.528, 2.012, 14.138], [2.193, 8.425, 13.875], [2.136, 5.986, 14.137], [4.014, 5.642, 16.707], [2.237, 10.269, 18.077], [8.871, 5.738, 11.906], [4.356, 4.628, 14.724], [4.07, 9.494, 16.932], [7.611, 9.948, 19.723], [7.754, 1.683, 12.859], [10.327, 5.918, 15.119], [10.074, 0.128, 18.294]]}, "structure_after_r2SCAN": {"cell_angstrom": [10.5, 10.5, 30.0], "elements": "O Si O O Si Si O O O O O Si O Si O Si O O Si O O O O Si Si O Si O Si O Si O O O Si Si O O Si O O O Si O Si O Si Si Si O O O Si Si O O O Si O O O O O O O Si O O O O O O O O O Hf Hf O O O O O O O O Hf O O O O O O O Hf O O O O O O Hf Hf O O O O Hf O Hf Hf O O O Hf Hf O O O O Hf O O O Hf O Hf O O O Hf Hf Hf O Hf O Hf O Hf Hf Hf Hf O O Hf Th O O Ba O O O Th O O Ba Th O Th O O O Th O O Th O", "tags": "1000001100100110001011011011110010101011100100010011000011100010000010102122111222221221122212122111122111111221111212211121222222222211112211111111111111111111111111", "positions_angstrom": [[8.174, 9.514, 9.866], [5.124, 1.172, 6.492], [5.323, 3.706, 8.83], [8.865, 1.651, 6.195], [7.66, 2.62, 6.714], [10.136, 1.412, 7.166], [10.052, 4.188, 13.442], [1.528, 9.464, 10.38], [8.237, 4.099, 6.462], [4.528, 6.225, 8.836], [9.81, 9.142, 11.78], [8.641, 9.618, 8.322], [7.549, 8.554, 5.471], [4.665, 0.024, 12.071], [2.79, 3.942, 12.571], [0.167, 6.698, 8.856], [8.772, 8.165, 7.62], [3.753, 8.69, 9.298], [2.885, 9.984, 9.675], [9.89, 0.076, 8.044], [9.474, 3.436, 10.76], [7.524, 1.849, 16.411], [0.75, 8.021, 8.06], [9.482, 7.473, 11.765], [0.388, 10.208, 11.285], [2.434, 0.303, 8.356], [7.074, 8.837, 10.83], [8.059, 6.378, 14.567], [2.088, 4.091, 11.09], [3.31, 4.524, 10.21], [5.025, 7.752, 8.881], [9.002, 6.321, 5.652], [6.256, 1.888, 10.546], [10.246, 2.674, 8.194], [9.875, 4.576, 11.877], [6.013, 2.256, 9.027], [6.441, 3.776, 12.418], [3.163, 4.462, 7.433], [10.427, 2.452, 9.882], [4.398, 6.24, 12.521], [6.075, 9.79, 11.637], [3.552, 1.296, 6.112], [1.809, 5.321, 7.131], [3.752, 0.346, 10.751], [9.44, 5.14, 6.68], [1.423, 5.681, 8.684], [2.34, 0.419, 6.746], [3.416, 5.272, 13.371], [8.935, 7.883, 6.012], [7.305, 10.165, 7.598], [1.178, 10.542, 12.646], [0.847, 5.086, 11.332], [4.047, 4.688, 8.825], [1.264, 8.144, 6.511], [5.156, 1.198, 8.13], [0.493, 4.634, 6.41], [6.195, 7.799, 9.973], [6.526, 2.175, 12.148], [10.229, 0.953, 10.471], [9.471, 5.82, 8.158], [0.996, 1.225, 6.341], [10.416, 8.448, 5.608], [7.796, 7.896, 11.963], [2.024, 6.709, 6.264], [6.22, 2.295, 6.002], [6.49, 9.203, 6.55], [7.465, 2.416, 8.318], [5.609, 8.139, 7.405], [10.146, 7.217, 10.266], [2.268, 9.375, 6.224], [1.463, 2.758, 10.409], [5.518, 10.246, 5.815], [3.986, 5.432, 24.134], [0.266, 3.528, 18.594], [6.471, 10.681, 22.366], [7.946, 3.681, 23.753], [9.162, 6.996, 19.935], [5.755, 3.93, 18.442], [4.664, 10.416, 18.771], [1.221, 3.678, 22.368], [3.989, 8.93, 24.131], [6.468, 3.682, 22.371], [9.193, 3.69, 22.166], [3.989, 1.931, 24.131], [4.367, 7.731, 18.194], [5.356, 5.432, 22.661], [3.946, 10.683, 22.174], [0.885, 2.532, 16.368], [6.002, 6.078, 16.597], [1.221, 7.178, 22.37], [1.546, 1.926, 24.181], [9.241, 1.933, 24.12], [-0.246, 1.829, 20.62], [0.108, 5.428, 22.653], [8.77, 4.436, 16.811], [6.8, 8.932, 24.182], [1.546, 5.426, 24.183], [7.553, 7.311, 18.647], [2.007, 10.313, 15.215], [5.113, 2.066, 20.434], [0.456, 10.065, 16.489], [0.111, 8.927, 22.65], [3.942, 7.183, 22.175], [2.596, 5.77, 19.836], [9.91, 8.907, 20.39], [4.034, 1.725, 16.869], [7.227, 5.244, 17.852], [3.921, 9.577, 13.129], [2.281, 2.248, 17.729], [0.111, 1.927, 22.65], [6.802, 1.93, 24.181], [-0.183, 6.859, 18.392], [8.292, 2.404, 18.901], [9.229, 10.708, 19.925], [6.194, 8.786, 18.676], [1.546, 8.929, 24.181], [6.14, 9.743, 16.847], [6.47, 7.181, 22.371], [1.224, 10.679, 22.364], [9.392, 3.62, 20.092], [5.061, 5.539, 20.556], [3.071, 4.113, 18.076], [9.239, 5.433, 24.127], [1.118, 5.345, 18.586], [9.241, 8.93, 24.122], [7.947, 7.179, 23.754], [3.941, 3.686, 22.176], [9.194, 7.182, 22.165], [6.799, 5.431, 24.184], [2.692, 3.677, 23.76], [7.947, 10.68, 23.751], [5.358, 1.93, 22.659], [9.197, 10.682, 22.165], [2.693, 10.677, 23.757], [-0.026, 5.407, 20.525], [4.174, 3.896, 19.917], [9.796, 0.768, 15.493], [3.71, 7.399, 20.139], [2.693, 7.177, 23.76], [5.359, 8.932, 22.659], [3.37, 10.796, 20.176], [1.475, 5.714, 16.657], [2.618, 2.106, 19.746], [9.36, 2.335, 17.006], [6.185, 1.652, 18.14], [8.085, 5.14, 19.736], [3.423, 7.965, 15.48], [7.676, 10.348, 14.449], [2.558, 8.995, 20.274], [10.435, 7.177, 13.079], [5.349, 8.664, 20.548], [6.617, 5.799, 13.067], [5.17, 1.4, 12.789], [0.234, 8.308, 15.562], [1.254, 2.128, 13.905], [1.966, 8.524, 13.708], [2.163, 6.077, 14.029], [3.826, 5.932, 16.446], [2.069, 10.612, 17.837], [8.784, 5.777, 11.775], [4.375, 4.753, 14.587], [3.881, 9.884, 16.542], [7.371, 10.31, 19.352], [7.826, 1.515, 12.742], [10.158, 5.983, 15.087], [9.919, 0.487, 18.062]]}, "run_times": ["melt and quench of 2 cells with the learned potential PET-MAD, 64 runs (166 atoms): 2,287 to 4,981 s each on 4 vCPUs (AMD EPYC, Intel Xeon).", "r²SCAN relaxation, 128 runs (166 atoms): 161 to 1,592 s each on 16 vCPUs (AMD EPYC, Intel Xeon).", "HSE06 single point, 4 runs (166 atoms): 442 to 631 s each on 16 vCPUs (AMD EPYC)."]}